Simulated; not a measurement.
{"formula": "MgAl2Te3Se", "space_group": "P1", "property": "second-order optical susceptibility", "method": {"name": "r²SCAN perturbation theory to third order, for the electrons at low frequency with the ions held, on the structure from r²SCAN+rVV10", "program": "The DFT code, with our own scripts for the figures over directions", "known_error": "In our tests on 17 crystals with gaps over 1.5 eV in r²SCAN, a main entry was typically 15% from the one measured with infrared light and at worst 3 times it, in NaNO₂, and small entries were far rougher."}, "notes": ["The response has local fields but no excitons, and keeps r²SCAN's own gap, which is about 2.6 eV on its k-mesh, though a mesh can miss the band edges.", "d is half of χ⁽²⁾, in Voigt's notation with x along a, y along b and z normal to both. Symmetry, and Kleinman's at low frequency, gives the entries that aren't listed, and all change sign in the inverted crystal.", "A powder's d is Kurtz and Perry's root mean square over orientations, which ignores phase matching. The largest d is a size, without its sign.", "The values leave out spin–orbit coupling.", "The remaining notes are on the crystal's structure and ground state.", "The gap in r²SCAN+rVV10 is typically 20 to 30% too narrow, by our tests.", "With spin–orbit coupling a gap in r²SCAN+rVV10 is usually too narrow, so it needn't be nearer the real one than the gap without."], "values": {"powder_d_pm_per_V": 19.7, "largest_d_with_pump_and_harmonic_polarised_alike_pm_per_V": 31.9, "light_polarised_for_that_d": "at θ = 53° from z and φ = 54° from x", "d_pm_per_V": {"d14": -22.1, "d32": -5.8, "d31": 5.79, "d22": -3.96, "d23": -3.78, "d13": -2.86, "d11": -2.15, "d16": 1.39, "d12": -1.13, "d33": -0.85}, "refractive_indices_for_light_polarised": {"at θ = 73° from z and φ = −82° from x": 2.434, "at θ = 89° from z and φ = 9° from x": 2.451, "at θ = 17° from z and φ = 102° from x": 2.487}, "miller_ratio_pm_per_V": 0.154}, "structure": {"cell": {"a": 6.065, "b": 6.126, "c": 7.12, "alpha": 115.15, "beta": 113.92, "gamma": 90.99}, "sites": [["Mg", "1a", 0, 0, 0], ["Al", "1a", 0.5259, 0.5261, 0.0039], ["Al", "1a", 0.7603, 0.286, 0.5198], ["Te", "1a", 0.1463, 0.1438, 0.7357], ["Te", "1a", 0.4037, 0.8854, 0.2825], ["Te", "1a", 0.9043, 0.4293, 0.2813], ["Se", "1a", 0.6249, 0.6222, 0.7473]], "relaxed_in": "r²SCAN+rVV10", "starting_structure": "a calculated one from the Open Quantum Materials Database"}, "ground_state": {"method": "r²SCAN+rVV10", "program": "dft", "energy_above_hull_meV_per_atom": 10, "magnetic_order": "none"}, "notes_on_the_results": {"notes": ["Miller's ratio is the powder's d over the cube of the mean linear susceptibility. The run bounds its own numerical error at 0.01 pm/V in an entry of d."]}, "run_times": {"this_property": ["r²SCAN DFPT Raman tensors and χ⁽²⁾ with their ground state (7 atoms, 4×4×4 k-mesh, 180-point k-mesh for the density and further k-points of its own for the field's response): 10 min on 16 vCPUs (Intel Xeon)."]}}